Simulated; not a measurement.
{"formula": "LiGaSe2", "space_group": "Pna2_1", "property": "orbital make-up of the electronic states", "method": {"name": "r²SCAN, with Löwdin's projections of the states", "program": "our DFT code", "known_error": "In our tests on 61 crystals, our DFT code and VASP agreed within 0.05 eV on a centre and 1 point on a share nine times in ten, but another choice of orbitals often changes a share by 10 to 60% of itself, and typically moves a centre by 0.1 eV, or by 0.3 for an early metal's d and 0.7 for a metal's p."}, "notes": ["Our DFT code projects the states on free atoms' orbitals, made orthogonal by Löwdin's method, and our own script averages over energy, so counts and shares are approximate.", "A shell's centre is the mean energy of the middle 80% of its filled states, over all its element's atoms, and its marks are the means around their 10% and 90% points. Its count includes its share of the bonds, so a formally empty shell has one too.", "Energies are from the valence-band top, and states are counted down to −17 eV. A shell may have gaps between its marks, so its centre is a mean and needn't be a level. Weight in a distant band can pull a mark far out, and the centre too.", "The shares of the highest filled and the lowest empty state are means over any states that are degenerate with them. Those within 0.3 eV can differ, since a flatter band nearby can outweigh that state.", "The rest of the states lies in shells that aren't named, such as most elements' outer s, or in no orbital, as between the atoms. At the lowest empty state it is so large that the named shells are a poor description. Most metals' empty p shells aren't projected on, so their neighbours' counts and shares take in part of that weight.", "These states are calculated without spin–orbit coupling, which would split Se 4p.", "The remaining notes are on the crystal's structure and ground state.", "The gap in r²SCAN is typically 20 to 30% too narrow, by our tests."], "structure": {"cell": {"a": 6.878, "b": 8.278, "c": 6.591}, "sites": [["Li", "4a", 0.0875, 0.1218, 0], ["Ga", "4a", 0.0729, 0.626, 0.0032], ["Se", "4a", 0.0662, 0.6184, 0.3704], ["Se", "4a", 0.0937, 0.1346, 0.3871]], "relaxed_in": "r²SCAN", "starting_structure": "a measured one from the Crystallography Open Database"}, "values": {"filled_shells": {"Ga 4s": {"electrons_per_atom": 1.0, "centre_eV": -6.71, "lower_mark_eV": -12.7, "upper_mark_eV": -4.4}, "Ga 4p": {"electrons_per_atom": 1.7, "centre_eV": null, "lower_mark_eV": null, "upper_mark_eV": -1.5}, "Se 4p": {"electrons_per_atom": 4.7, "centre_eV": -1.76, "lower_mark_eV": -4.5, "upper_mark_eV": -0.5}}, "shares_within_0.3_eV_of_the_valence_band_top_percent": {"Se 4p": 97, "Ga 4p": 1, "the rest": 2}, "shares_within_0.3_eV_of_the_conduction_band_bottom_percent": {"Se 4p": 31, "Ga 4s": 31, "Ga 4p": 2, "the rest": 37}, "shares_of_the_highest_filled_state_percent": {"Se 4p": 98, "the rest": 2}, "shares_of_the_lowest_empty_state_percent": {"Ga 4s": 29, "Se 4p": 25, "the rest": 46}}, "ground_state": {"method": "r²SCAN", "program": "our DFT code", "energy_above_hull_meV_per_atom": 0, "magnetic_order": "none"}, "notes_on_the_results": {"notes": ["Part of Ga 4p lies far down, among the s bands, which pull its lower mark down to −12.2 eV, and can pull its centre too, which comes out at −5.02 eV, so neither is given as a value."]}, "run_times": {"this_property": ["Our DFT code, r²SCAN single point with density of states (16 atoms, 48 k-points, 504-point k-mesh for the density of states): 52 s on 16 vCPUs (AMD EPYC)."]}}